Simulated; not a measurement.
{"formula": "Ba3PtGe3", "space_group": "C2/m", "property": "electric field gradients and quadrupole couplings", "method": {"name": "r²SCAN", "program": "dft", "known_error": "These runs use's own PAW data, which differ from the ground state's."}, "notes": ["The gradients are for atoms at rest. Vzz is the tensor's principal value of largest size. A coupling is the size of eQVzz/h, for the isotope's tabulated quadrupole moment Q (Stone, IAEA, INDC(NDS)-0833, 2021). A site's number counts its element's sites in the structure's order.", "Spin–orbit coupling is left out, which can move the gradients at and beside Pt. In our tests it moved some heavy elements' by next to nothing, and Bi's in Bi₂Se₃ by over half.", "We haven't compared a gradient at Pt with measurement, so the known error doesn't cover it."], "caution": "Some of these results are doubtful; see the notes after them.", "structure": {"cell": {"a": 12.049, "b": 4.713, "c": 15.406, "beta": 108.58}, "sites": [["Ba", "4i", 0.0068, 0, 0.3846], ["Ba", "4i", 0.108, 0, 0.9211], ["Ba", "4i", 0.2379, 0, 0.2289], ["Pt", "4i", 0.2865, 0, 0.6142], ["Ge", "4i", 0.2974, 0, 0.4542], ["Ge", "4i", 0.4075, 0, 0.9254], ["Ge", "4i", 0.4553, 0, 0.7689]], "relaxed_in": "r²SCAN", "starting_structure": "a guess, made by putting other elements into a known structure and scaling its cell"}, "values": {"sites": {"Ba1": {"Vzz_1e21_V_per_m2": 10.4, "asymmetry": 0.51, "isotope": "137Ba", "quadrupole_coupling_size_MHz": 59.4, "highest_NQR_line_MHz": 31.0}, "Ba2": {"Vzz_1e21_V_per_m2": -2.98, "asymmetry": 0.16, "isotope": "137Ba", "quadrupole_coupling_size_MHz": 17.0, "highest_NQR_line_MHz": 8.54}, "Ba3": {"Vzz_1e21_V_per_m2": 3.83, "asymmetry": 0.54, "isotope": "137Ba", "quadrupole_coupling_size_MHz": 21.8, "highest_NQR_line_MHz": 11.4}, "Pt": {"Vzz_1e21_V_per_m2": 26.0, "asymmetry": 0.75, "Vzz_axis": "at 63° to its shortest bond (to Ge)"}, "Ge1": {"Vzz_1e21_V_per_m2": -7.15, "asymmetry": 0.44, "isotope": "73Ge", "quadrupole_coupling_size_MHz": 33.9, "highest_NQR_line_MHz": 5.55}, "Ge2": {"Vzz_1e21_V_per_m2": 9.86, "asymmetry": 0.96, "isotope": "73Ge", "quadrupole_coupling_size_MHz": 46.7, "highest_NQR_line_MHz": 7.17}, "Ge3": {"Vzz_1e21_V_per_m2": 10.2, "asymmetry": 0.23, "isotope": "73Ge", "quadrupole_coupling_size_MHz": 48.4, "highest_NQR_line_MHz": 8.04}}}, "ground_state": {"method": "r²SCAN", "program": "dft", "energy_above_hull_meV_per_atom": 113, "magnetic_order": "none"}, "notes_on_the_results": {"notes": ["By Löwdin's projections in the DFT code, Pt's d orbitals hold 9.00 electrons, and dxy + dx²−y² − (dxz + dyz)/2 − dz² is −0.16, with z along the axis of Vzz. These counts move charge from anions to cations, so they compare only between sites with like neighbours, and to about 0.03 electron. A positive imbalance makes Vzz more positive, but uneven p orbitals, which aren't counted, often outweigh it.", "The gradient at Pt is what is left of large parts that cancel.", "At Ba1, Ba2, Ba3, Ge1, Ge2 and Ge3, a coarser mesh of k-points may change the gradient by up to a quarter, or by 0.04 × 10²¹ V/m² where it is small.", "Where the asymmetry is near 1, Vzz's sign and axis say little.", "The remaining notes are on the crystal's structure and ground state.", "The crystal's relaxation moved far from the starting structure."]}, "run_times": {"this_property": ["r²SCAN single point with electric field gradients (14 atoms, 432 k-points): 47 s on 16 vCPUs (Intel Xeon).", "r²SCAN single point with electric field gradients on a coarser k-mesh as a check (14 atoms, 288 k-points): 2.2 min on 4 vCPUs (Intel Xeon).", "r²SCAN single point (14 atoms, 288 k-points): 32 s on 16 vCPUs (AMD EPYC).", "Together these used 30 vCPU-minutes."]}}